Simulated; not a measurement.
{"formula": "SrLa3Zn2", "space_group": "P4/mmm", "property": "magnetic moments under pressure", "method": {"name": "r²SCAN, from cells of slightly less and more volume with the shape and atoms relaxed, at 0 K", "program": "dft", "known_error": "In our tests of r²SCAN on three strongly magnetic metals, the net moment's fall with pressure was within 12% of the measured one in two of them, but three times too small in YFe₂, and in 29 crystals whose d ln m/d ln V was 1 or more, another meta-GGA found no magnetic order in half, and typically differed by a factor of two in the rest."}, "notes": ["The remaining notes are on the crystal's structure and ground state.", "r²SCAN can give a metal moments that are too large, or that the real one lacks, and can choose the wrong order."], "caution": "Some of these results are doubtful; see the notes after them.", "values": {"log_moment_slope_with_log_volume": null, "hydrostatic_bulk_modulus_GPa": 29.2}, "structure": {"cell": {"a": 3.839, "c": 13.506}, "sites": [["Sr", "1a", 0, 0, 0], ["La", "1d", 0.5, 0.5, 0.5], ["La", "2h", 0.5, 0.5, 0.2407], ["Zn", "2g", 0, 0, 0.366]], "relaxed_in": "r²SCAN", "starting_structure": "a calculated one from the Alexandria database"}, "ground_state": {"method": "r²SCAN", "program": "dft", "energy_above_hull_meV_per_atom": 41, "magnetic_order": "antiferromagnetic"}, "notes_on_the_results": {"notes": ["With 2% less and more volume (steps of 0.02 in ln V), and the shape and atoms relaxed, in the same magnetic order, the pressure changes by +0.60 and −0.57 GPa, which is a bulk modulus of 29.2 GPa. Each 1% of volume changes a by 0.24% and c by 0.52%.", "The integral of the spin density's size, which is 0.32 μB per atom, changes by +1.19% when squeezed and by −0.44% when stretched. Those make no single slope, as where the spin state changes. The squeezed side alone gives a d ln m/d ln V of −0.60 and the stretched side −0.22, and neither counts as a result."]}, "run_times": {"this_property": ["r²SCAN relaxation in a fixed cell, 5 runs (12 atoms, 242 k-points, spin-polarised): from 23 s (1 step) to 2.0 min (3 steps) on 16 vCPUs, summing to 6.8 min."]}}